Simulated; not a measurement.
{"formula": "Y4O(NO3)(OH)9", "space_group": "P2_1", "property": "second-order optical susceptibility", "method": {"name": "r²SCAN perturbation theory to third order, for the electrons at low frequency with the ions held", "program": "The DFT code, with our own scripts for the figures over directions", "known_error": "In our tests on 17 crystals with gaps over 1.5 eV in r²SCAN, a main entry was typically 15% from the one measured with infrared light and at worst 3 times it, in NaNO₂, and small entries were far rougher."}, "notes": ["The response has local fields but no excitons, and keeps r²SCAN's own gap, which is about 3.9 eV on its k-mesh, though a mesh can miss the band edges.", "d is half of χ⁽²⁾, in Voigt's notation with x along a, y along b and z normal to both. Symmetry, and Kleinman's at low frequency, gives the entries that aren't listed, and all change sign in the inverted crystal.", "A powder's d is Kurtz and Perry's root mean square over orientations, which ignores phase matching. The largest d is a size, without its sign.", "Miller's ratio is the powder's d over the cube of the mean linear susceptibility.", "The groups that contain hydrogen are held in one orientation here. In a real crystal such groups often turn or are disordered, which can average their share of the effect away.", "The remaining notes are on the crystal's structure and ground state.", "The gap in r²SCAN is typically 20 to 30% too narrow, by our tests."], "structure": {"cell": {"a": 3.623, "b": 16.411, "c": 9.362, "beta": 101.37}, "sites": [["N", "2a", 0.1955, 0.0006, 0.2542], ["H", "2a", 0.0199, 0.4784, 0.0657], ["H", "2a", 0.0708, 0.1593, 0.1454], ["H", "2a", 0.0871, 0.8501, 0.1667], ["H", "2a", 0.2945, 0.548, 0.5135], ["H", "2a", 0.3169, 0.3582, 0.5963], ["H", "2a", 0.2755, 0.9095, 0.5248], ["H", "2a", 0.36, 0.6868, 0.7045], ["H", "2a", 0.4786, 0.893, 0.9458], ["H", "2a", 0.6354, 0.0596, 0.0452], ["Y", "2a", 0.1325, 0.3297, 0.273], ["Y", "2a", 0.2069, 0.722, 0.4003], ["Y", "2a", 0.368, 0.0399, 0.7328], ["Y", "2a", 0.4704, 0.2272, 0.9466], ["O", "2a", 0.0502, 0.2135, 0.1034], ["O", "2a", 0.0224, 0.9624, 0.1449], ["O", "2a", 0.1202, 0.0733, 0.2736], ["O", "2a", 0.0811, 0.47, 0.1699], ["O", "2a", 0.0939, 0.791, 0.175], ["O", "2a", 0.2116, 0.5764, 0.422], ["O", "2a", 0.259, 0.3105, 0.5355], ["O", "2a", 0.3275, 0.7367, 0.6497], ["O", "2a", 0.3174, 0.9104, 0.6294], ["O", "2a", 0.351, 0.1753, 0.7194], ["O", "2a", 0.443, 0.9649, 0.3454], ["O", "2a", 0.4967, 0.0899, 0.964], ["O", "2a", 0.4547, 0.8399, 0.9019]], "relaxed_in": "r²SCAN", "starting_structure": "a calculated one from the Materials Project"}, "values": {"powder_d_pm_per_V": 0.37, "largest_d_with_pump_and_harmonic_polarised_alike_pm_per_V": 0.61, "light_polarised_for_that_d": "along b", "d_pm_per_V": {"d22": 0.61, "d23": -0.29, "d14": -0.27, "d16": -0.05}, "refractive_indices_for_light_polarised": {"at θ = 55° from z and φ = 180° from x": 1.676, "along b": 1.721, "at θ = 35° from z and φ = 0° from x": 1.73}, "miller_ratio_pm_per_V": 0.052}, "ground_state": {"method": "r²SCAN", "program": "dft", "energy_above_hull_meV_per_atom": 0, "magnetic_order": "none"}, "run_times": {"this_property": ["r²SCAN DFPT Raman tensors and χ⁽²⁾ with their ground state (54 atoms, 10 k-points, 24-point k-mesh for the density and further k-points of its own for the field's response): 4.0 min on 16 vCPUs (Intel Xeon)."]}}